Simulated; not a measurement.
{"formula": "LiTlPtO4", "space_group": "Imma", "property": "relaxed structure and formation energy", "method": {"name": "r²SCAN", "program": "dft", "known_error": "On oxides and halides in our tests, it missed measured formation enthalpies by 0.07 eV per atom and volumes by 1% on average. Its competing phases and elements may have used any of our builds. Put on one zero, their energies agreed within 0.13 meV per atom in nine of ten, but about one magnetic run in fifty ended in another state."}, "notes": ["A learned potential took the relaxation's first steps, and DFT finished it. No distortion of lower symmetry was looked for, except any that an order of spins or orbitals brings, so the crystal may be unstable against one.", "The values with spin–orbit coupling rest on a further run, with no atom moved. All the others leave it out.", "The hull is built from a list of measured and predicted phases of these elements, in the same method. Most of those were relaxed by a learned potential and then loosely by DFT, which in a few left the potential's cell as it was.", "In our tests the cohesive energies of 22 transition metals missed by 0.4 eV per atom on average, and a compound carries its elements' errors in proportion.", "Without spin–orbit coupling, which lowers free atoms of Tl, Pb, Bi and Po, the cohesive energy is too high.", "A label such as O1 counts that element's sites, in the structure's order.", "The formation energy is relative to bcc Li, hcp Tl, fcc Pt and O₂ molecules.", "Our list of phases has no other structure of this formula, so none was compared.", "In our tests on compounds of Rh, Ir, Pd, Pt or Au with oxygen or a halogen, the gap in r²SCAN was typically 30 to 50% narrower than HSE06's, which may itself be too wide."], "structure": {"cell": {"a": 6.187, "b": 6.661, "c": 9.19}, "sites": [["Li", "4e", 0, 0.25, 0.5849], ["Tl", "4a", 0, 0, 0], ["Pt", "4c", 0.25, 0.25, 0.25], ["O", "8h", 0, 0.052, 0.2491], ["O", "8i", 0.245, 0.25, 0.0309]], "relaxed_in": "r²SCAN", "before_relaxation": {"source": "a calculated one from the Alexandria database", "space_group": "Imma", "cell": {"a": 6.295, "b": 6.751, "c": 9.333}, "sites": [["Li", "4e", 0, 0.25, 0.5835], ["Tl", "4a", 0, 0, 0], ["Pt", "4c", 0.25, 0.25, 0.25], ["O", "8h", 0, 0.053, 0.2489], ["O", "8i", 0.2447, 0.25, 0.0317]]}}, "values": {"formation_energy_eV_per_atom": -1.046, "energy_above_hull_meV_per_atom": 71, "cohesive_energy_eV_per_atom": 4.0, "band_gap_eV": 1.6, "gap_is_direct": true, "least_direct_gap_eV": 1.6, "density_g_per_cm3": 8.25, "volume_Å3_per_atom": 13.53, "magnetic_order": "none", "formation_energy_with_spin_orbit_eV_per_atom": -1.044, "band_gap_with_spin_orbit_eV": 1.59, "least_direct_gap_with_spin_orbit_eV": 1.59, "dimensions_of_bonding": 3, "is_polar": false, "nearest_neighbours_Å": {"Li–O": 1.9, "Pt–O": 2.01, "Tl–O": 2.27}, "neighbours": {"Li": "4 O (2 at 1.90 and 2 at 2.52 Å, the nearest two 112° apart) [LiO₄ tetrahedron, uneven bonds, angles 106 to 112°]", "Tl": "6 O (4 at 2.27 and 2 at 2.32 Å) [TlO₆ octahedron, angles 77 to 103°]", "Pt": "6 O (2 at 2.01 and 4 at 2.03 Å) [PtO₆ octahedron, angles 81 to 99°]", "O1": "2 Pt at 2.03 Å (99° apart), 1 Tl at 2.32 Å and 1 Li at 2.52 Å", "O2": "1 Li at 1.90 Å, 1 Pt at 2.01 Å and 2 Tl at 2.27 Å"}, "shortest_distances_of_other_pairs_Å": {"Pt–Pt": 3.09, "Tl–Pt": 3.23, "Tl–Tl": 3.33, "Li–Pt": 3.44, "Li–Tl": 3.6, "Li–Li": 3.68}, "lowest_mixture_of_other_formulas": [{"formula": "Tl2Pt2O7", "space_group": "Fd-3m", "share_of_atoms": 0.524, "formation_energy_eV_per_atom": -0.852, "structure_is_from": "the Materials Project"}, {"formula": "Li2PtO3", "space_group": "C2", "share_of_atoms": 0.286, "formation_energy_eV_per_atom": -1.495, "structure_is_from": "the Materials Project"}, {"formula": "LiTlO2", "space_group": "P4/nmm", "share_of_atoms": 0.191, "formation_energy_eV_per_atom": -1.279, "structure_is_from": "our own calculations"}], "energy_above_that_mixture_meV_per_atom": 71}, "notes_on_the_results": {"notes": ["Through its 4 O, Li shares corners with 6 Tl and 6 Pt. Through its 6 O, Tl shares edges with 2 Tl and 4 Pt, and corners with 6 Li. Through its 6 O, Pt shares edges with 4 Tl and 2 Pt, and corners with 6 Li.", "No moments survive from a start with parallel spins.", "The band gap is direct, at Γ."]}, "run_times": {"relaxation_and_ground_state": ["The learned potential PET-MAD, first guess at the structure, which DFT may not use (14 atoms): 13 s on 4 vCPUs (AMD EPYC).", "r²SCAN single point, 3 runs (14 atoms): from 12 s (48 k-points, spin-polarised) to 15 s (192 k-points) on 4 vCPUs (Intel Xeon), summing to 40 s.", "r²SCAN relaxation (14 atoms, 48 k-points, 6 steps): 25 s on 4 vCPUs (Intel Xeon).", "r²SCAN single point with band energies, 2 runs (14 atoms, 48 k-points): 14 s (bands at 4 k-points) and 29 s (bands at 76 k-points) on 4 vCPUs (Intel Xeon).", "r²SCAN+SOC single point with band energies (14 atoms, 45 k-points, bands at 8 k-points): 7 s on 16 vCPUs (Intel Xeon).", "Together these used 9.9 vCPU-minutes."]}}